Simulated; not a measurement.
{"formula": "LaAuSn", "space_group": "P6_3mc", "property": "Raman spectrum", "method": {"name": "harmonic modes at Γ, from force constants by perturbation theory in r²SCAN", "program": "The DFT code, with our own scripts for the modes and their symmetries", "known_error": "In our tests on 8 metals, half of 23 measured Raman lines were met within 2.1%, but three were 13 to 15% off."}, "notes": ["The lines' areas aren't calculated.", "The k-points can move a metal's low modes far: in our tests a denser mesh raised one by half in one metal, and made a large imaginary one real in another.", "The values leave out spin–orbit coupling."], "caution": "Some of these results are doubtful; see the notes after them.", "structure": {"cell": {"a": 4.759, "c": 8.074}, "sites": [["La", "2a", 0, 0, 0], ["Au", "2b", "1/3", "2/3", 0.2037], ["Sn", "2b", "1/3", "2/3", 0.7754]], "relaxed_in": "r²SCAN", "starting_structure": "a calculated one from the Materials Project"}, "values": {"lines_allowed_by_symmetry": 7, "strongest_line_cm-1": null, "strongest_line_percent_of_area": null, "strongest_line_efficiency_1e-9_per_cm_per_sr": null, "total_efficiency_1e-9_per_cm_per_sr": null, "lines": [{"frequency_cm-1": 54, "symmetry": "A1", "kinetic_energy_and_motion": "Au 57%, La 26%, Sn 18%"}, {"frequency_cm-1": 61, "symmetry": "E2", "kinetic_energy_and_motion": "Au 78%, Sn 16%"}, {"frequency_cm-1": 94, "symmetry": "E2", "kinetic_energy_and_motion": "La 87%"}, {"frequency_cm-1": 102, "symmetry": "E1", "kinetic_energy_and_motion": "La 55%, Au 45%"}, {"frequency_cm-1": 110, "symmetry": "A1", "kinetic_energy_and_motion": "Sn 56%, La 44%"}, {"frequency_cm-1": 150, "symmetry": "E2", "kinetic_energy_and_motion": "Sn 72%, Au 21%"}, {"frequency_cm-1": 154, "symmetry": "E1", "kinetic_energy_and_motion": "Sn 74%"}], "optical_modes_by_where_symmetry_allows_them": {"Raman": "3E2", "Raman and infrared": "2A1 + 2E1", "neither Raman nor infrared": "3B1"}}, "ground_state": {"method": "r²SCAN", "program": "dft", "energy_above_hull_meV_per_atom": 0, "magnetic_order": "none"}, "notes_on_the_results": {"notes": ["In r²SCAN the crystal has no gap, so any laser would be in resonance.", "A separate calculation of its harmonic spectrum, by frozen waves, found no imaginary mode at its own wavevectors.", "The remaining notes are on the crystal's structure and ground state.", "The ground state's bands, in r²SCAN, touch or overlap only slightly, and that functional can close a real gap.", "Spin–orbit coupling takes the ground state's density of states at the Fermi level from 0.11 to 0.08 per eV per atom."]}, "run_times": {"this_property": ["r²SCAN DFPT Γ-point phonons with their ground state (6 atoms, 726 k-points): 3.6 min on 16 vCPUs (AMD EPYC)."]}}